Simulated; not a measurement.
{"formula": "TbMoO4F", "space_group": "P2_1/c", "property": "elastic stiffness", "method": {"name": "r²SCAN, from the stresses under strains of about 1% with the atoms relaxed, at 0 K", "program": "our DFT code", "known_error": "In our tests of r²SCAN on semiconductors and insulators without moments, the bulk modulus was typically 6% from the measured one (167 crystals), and the shear modulus 4%, mostly too high (57)."}, "notes": ["The constants are the independent ones, in Voigt's notation, with x along a and y in the plane of a and b.", "The first three moduli are a polycrystal's, as Hill's means of Reuss's and Voigt's bounds, and they give the sound speeds and the Debye temperature. The hydrostatic bulk modulus is a single crystal's, in the limit of zero pressure. The minimum conductivity is Cahill's estimate of what vibrations alone would carry in the same solid fully disordered, at high temperature, and isn't the crystal's.", "An elastically stable crystal can still have unstable vibrations.", "With 4f held in the core, any softening from those electrons' order or their response to a strain is left out. In our tests on 19 such crystals of trivalent lanthanides, eight of them elements, the bulk modulus was typically 4% from the measured one.", "The remaining notes are on the crystal's structure and ground state.", "Tb is calculated as trivalent, with its 4f electrons held in the core, so their moment and levels are left out. Its PAW file is pslibrary's, regenerated with an added f projector that was set by agreement with VASP.", "Tb's filled 4f level can really lie above the anions' bands, and narrow the gap greatly.", "The gap in r²SCAN is usually too narrow, unless a real 4f level lies inside it."], "structure": {"cell": {"a": 5.217, "b": 12.321, "c": 6.674, "beta": 113.07}, "sites": [["Tb", "4e", 0.1386, 0.0516, 0.3], ["Mo", "4e", 0.422, 0.1432, 0.8706], ["O", "4e", 0.1931, 0.0657, 0.9614], ["O", "4e", 0.264, 0.6535, 0.4079], ["O", "4e", 0.3079, 0.2242, 0.2935], ["O", "4e", 0.495, 0.0693, 0.6644], ["F", "4e", 0.0453, 0.5987, 0.9622]], "relaxed_in": "r²SCAN", "starting_structure": "a calculated one from the Materials Project"}, "values": {"bulk_modulus_GPa": 91.9, "shear_modulus_GPa": 40.0, "young_modulus_GPa": 105, "poisson_ratio": 0.31, "elastically_stable": true, "elastic_constants_GPa": {"C11": 146, "C12": 68.5, "C13": 63.5, "C22": 145, "C23": 58.0, "C33": 158, "C44": 35.6, "C55": 42.4, "C66": 38.9, "C15": -3.1, "C25": 4.1, "C35": -12.8, "C46": 4.6}, "density_g_per_cm3": 5.69, "hydrostatic_bulk_modulus_GPa": 91.7, "bulk_modulus_bounds_GPa": [91.7, 92.1], "shear_modulus_bounds_GPa": [39.4, 40.6], "universal_anisotropy_index": 0.16, "bulk_over_shear_modulus": 2.3, "young_moduli_along_x_y_z_GPa": [104, 105, 119], "linear_compressibilities_along_x_y_z_per_TPa": [3.54, 3.76, 3.6], "longitudinal_sound_speed_km_per_s": 5.05, "transverse_sound_speed_km_per_s": 2.65, "mean_sound_speed_km_per_s": 2.97, "debye_temperature_K": 366, "minimum_lattice_thermal_conductivity_W_per_m_K": 0.99}, "ground_state": {"method": "r²SCAN", "program": "our DFT code", "energy_above_hull_meV_per_atom": 0, "magnetic_order_without_4f_moments": "none"}, "run_times": {"this_property": ["Our DFT code, r²SCAN relaxation in a fixed cell for the elastic constants, 9 runs (28 atoms, 48 k-points): from 14 s (5 steps) to 43 s (6 steps) on 16 vCPUs (AMD EPYC), summing to 4.5 min."]}}